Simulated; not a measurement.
{"material": "P4/mbm Hf₃Ge₂(110) on Cmcm FeAl₆(001)", "family": "joints between two conductors", "design": {"substrate": "FeAl6", "film": "Hf3Ge2", "fit": 1}, "method": "One abrupt interface between two stoichiometric slabs in vacuum, at 0 K, with the film strained to the substrate. Indices are on the axes of each space group's standard setting. Each crystal was relaxed beforehand in r²SCAN+rVV10 in VASP. The learned potential PET-MAD ranked its faces and endings, and with D3 chose the arrangement, and but for magnetic metals and some other magnets set the film's thinning and inner displacements and each slab's far face, which DFT holds as they are. r²SCAN+rVV10 in our DFT code (PAW, 480 eV, dipole correction) relaxed up to 6 Å on each side of the interface, and the same atoms of each slab alone, for up to three pairs of endings. The values are those of the pair with the highest work of separation less the cost of its two cuts, which is the potential's less what the bare slabs gain in DFT.", "check_against_measurements": {"summary": "The works were compared with published values for 30 pairs. The 6 pairs of solid elements, whose values rest on estimated surface energies, were 0.27 J/m² off (root mean square), but the 24 of a metal on a carbide, nitride or boride, mostly measured as liquid drops and then raised by 28% (the median by which the solid metals' calculated surface energies exceed their liquids' measured surface tensions), were 1.3 J/m² too high on average, and their differences hardly beat predicting none (1.15 against 1.26 J/m²). The work functions of 41 faces, nearly all of elements, were 0.31 eV off, and 0.11 eV too low on average. Works between other compounds, and the distance, are unchecked. About a fifth of the library was added after this comparison: most of its magnets, ordered alloys and semimetals, every crystal of over 24 atoms, and those with Pr, Nd or a noble gas.", "properties": {"work of separation": {"bar": "missed, with an error in a change of 1.18 J/m², against a bar of 0.45 and 1.44 for predicting no change", "least_change_taken_as_resolved": "1.45 J/m²"}, "contact potential": {"bar": "missed, with an error in a change of 0.41 eV, against a bar of 0.30 and 0.82 for predicting no change", "least_change_taken_as_resolved": "0.45 eV"}}}, "warnings": ["Nothing tests how far the two crystals would react in time, or whether this interface could be grown. Other faces, endings or oxygen contents can give very different values."], "caution": "Some of these results are doubtful; see the notes after them.", "substrate": {"formula": "FeAl6", "space_group": "Cmcm", "lattice_lengths_A": [7.368, 6.39, 8.665], "face": "(001)", "cells_in_the_ending": 1, "outer_planes_before_relaxing": "Al, FeAl₂ at 1.3 Å, Al at 2.6 Å", "on_the_relaxed_bare_face": "each element's outermost atom lies at a depth of 0.0 Å for Al and 1.4 Å for Fe", "bare_work_function_eV": 4.46}, "film": {"formula": "Hf3Ge2", "space_group": "P4/mbm", "lattice_lengths_A": [7.088, 7.088, 3.684], "face": "(110)", "cells_in_the_ending": 1, "outer_planes_before_relaxing": "Ge, Hf at 0.4 Å, Hf₂ at 1.2 Å, Hf at 2.0 Å", "on_the_relaxed_bare_face": "each element's outermost atom lies at a depth of 0.0 Å for Ge and 0.6 Å for Hf", "note": "The lattice lengths are the unstrained crystal's, and the bare levels the strained film's.", "bare_work_function_eV": 4.48}, "fit": "2 cells of Hf₃Ge₂(110) on 3 of FeAl₆(001), with [001] along [100], in 70.6 Å² and 123 atoms; the film is strained by +0.0% and −4.4% in the plane and +2.2% along its normal", "values": {"work_of_separation_J_per_m2": 3.2, "shortest_distance_across_A": 2.48, "contact_potential_eV": 0.02}, "standard_errors": {"work_of_separation_J_per_m2": 0.01, "contact_potential_eV": 0.12, "shortest_distance_across_A": 0.02}, "definitions": {"work_of_separation_J_per_m2": "The energy to part the interface into two relaxed slabs, with the film still strained.", "shortest_distance_across_A": "The shortest distance between an atom of the substrate and one of the film.", "contact_potential_eV": "The film's work function less the substrate's, on the bare faces that join.", "standard_errors": "Rough allowances for tied endings, a field in a slab, charge in r²SCAN's bands or a semimetal's gap on the k-mesh. They aren't statistical, and leave out the method's own error."}, "search": ["the learned potential PET-MAD, with D3's dispersion, relaxed 96 placings of 9 pairs of endings, and has a work of separation of 3.45 J/m² for this one", "FeAl₆ ends, before relaxing and in one cell of its face, in Al, FeAl₂ at 1.3 Å, Al at 2.6 Å", "Hf₃Ge₂ ends, before relaxing and in one cell of its face, in Ge, Hf at 0.4 Å, Hf₂ at 1.2 Å, Hf at 2.0 Å"], "other_endings": ["in the same DFT with FeAl₆ ending in Al, Al₂ at 0.9 Å, Al at 1.7 Å, which ranks 0.07 J/m² behind: contact potential +0.26 eV and work of separation 3.22 J/m², with a bare work function of 4.22 eV for FeAl₆ and Ge–Al nearest across (its joined cell's furthest atom, of Al, moved 1.62 Å; less sure, for a rearranged joined cell)", "in the same DFT with FeAl₆ ending in Al, Al₂ at 0.9 Å, Al at 1.7 Å and Hf₃Ge₂ ending in HfGe, Ge at 1.3 Å, Hf at 1.7 Å, Hf₂ at 2.5 Å (the cut goes through a plane of Hf₂Ge₂, and leaves it partly filled, with HfGe), which ranks 0.18 J/m² behind: contact potential +0.04 eV and work of separation 3.05 J/m², with a bare work function of 4.22 eV for FeAl₆, a bare work function of 4.26 eV for Hf₃Ge₂ and Ge–Al nearest across (its joined cell's furthest atom, of Al, moved 2.38 Å; less sure, for a rearranged joined cell)", "another pair of endings ties with the first, in this ranking or in the potential's alone, so its values could have come first"], "bonding": "shortest distance across 2.48 Å (Ge–Fe, the film's atom first); contacts within 1.17 times their covalent radii and 0.7 Å of both atoms' shortest: Ge–Fe 2.8 per nm² at 2.48–2.59 Å, Ge–Al 8.5 per nm² at 2.60–2.75 Å, Hf–Al 24.1 per nm² at 2.68–3.11 Å, Hf–Fe 2.8 per nm² at 2.89–3.08 Å", "structure": {"cell_A": [[5.566, 4.828, 0.0], [-9.063, 4.828, 0.0], [0.0, 0.0, 40.32]], "symbols": "Al Al Al Fe Al Al Al Al Al Al Fe Al Al Al Al Al Al Fe Al Al Al Al Al Al Fe Al Al Al Al Al Al Fe Al Al Al Al Al Al Fe Al Al Al Al Al Al Fe Al Al Al Al Al Al Fe Al Al Al Al Al Al Fe Al Al Al Hf Hf Ge Ge Ge Hf Hf Hf Hf Ge Hf Hf Ge Ge Ge Hf Hf Hf Hf Ge Hf Hf Ge Ge Ge Hf Hf Hf Hf Ge Hf Hf Ge Ge Ge Hf Hf Hf Hf Ge Hf Hf Ge Ge Ge Hf Hf Hf Hf Ge Hf Hf Ge Ge Ge Hf Hf Hf Hf Ge", "substrate_atoms": 63, "positions_from_the_learned_potential_A": [[-3.2, 5.25, 6.75], [-5.45, 3.99, 6.65], [-0.92, 6.54, 7.37], [0.44, 4.98, 8.89], [-6.92, 4.25, 9.01], [-3.4, 7.32, 8.67], [-0.88, 6.53, 10.08], [-5.14, 3.93, 11.01], [-3.31, 5.74, 11.02], [-2.02, 7.95, 11.87], [-3.34, 9.47, 13.18], [-1.54, 5.36, 13.18], [0.48, 7.11, 13.18], [-1.99, 7.97, 14.44], [-3.3, 5.74, 15.42], [-5.18, 3.98, 15.32], [-0.86, 6.47, 16.1], [0.58, 5.32, 17.49], [-7.18, 4.39, 17.23], [-3.18, 7.1, 18.01], [-0.21, 7.5, 18.39], [-8.08, 5.25, 6.75], [4.3, 3.99, 6.65], [-5.8, 6.54, 7.37], [-4.44, 4.98, 8.89], [2.84, 4.25, 9.01], [0.79, 2.49, 8.67], [-5.76, 6.53, 10.08], [-4.45, 8.76, 11.01], [0.88, 0.91, 11.02], [2.17, 3.12, 11.87], [0.85, 4.64, 13.18], [-6.42, 5.36, 13.18], [-4.39, 7.11, 13.18], [2.22, 3.11, 14.48], [0.9, 0.94, 15.31], [-4.39, 8.65, 15.34], [-5.72, 6.51, 16.36], [-4.41, 4.86, 17.49], [2.72, 4.22, 17.15], [0.97, 3.44, 18.91], [-5.81, 6.0, 18.99], [1.68, 5.25, 6.75], [-0.57, 3.99, 6.65], [-1.61, 1.71, 7.37], [-0.25, 0.16, 8.89], [-2.04, 4.25, 9.01], [-4.09, 2.49, 8.67], [-1.57, 1.7, 10.08], [-0.27, 3.93, 11.01], [1.56, 5.74, 11.02], [-2.71, 3.12, 11.87], [-4.03, 4.64, 13.18], [3.33, 5.36, 13.18], [-0.21, 2.29, 13.18], [-2.66, 3.19, 14.52], [1.59, 5.71, 15.22], [-0.17, 3.86, 15.57], [-1.44, 1.58, 16.15], [5.1, 4.7, 17.48], [-1.78, 4.39, 17.85], [-3.65, 2.6, 17.11], [-1.8, 1.49, 18.74], [-2.54, 2.1, 33.4], [-4.79, 4.7, 33.4], [0.06, 1.92, 33.67], [-7.39, 4.88, 33.67], [-2.27, 4.6, 32.4], [5.04, 4.61, 31.98], [-3.84, 6.41, 31.04], [-0.71, 2.81, 31.04], [-3.67, 3.4, 30.28], [0.87, 0.99, 29.87], [-2.96, 8.21, 28.51], [-1.59, 1.01, 28.51], [-3.09, 5.55, 28.51], [-1.46, 3.67, 28.51], [0.87, 0.99, 27.17], [-3.67, 3.4, 26.76], [-0.7, 2.8, 25.95], [-3.84, 6.42, 25.95], [5.04, 4.61, 25.14], [-2.27, 4.61, 24.75], [-2.6, 2.16, 23.46], [-4.74, 4.63, 23.44], [0.08, 1.94, 23.43], [-7.37, 4.89, 23.36], [-2.34, 4.58, 22.15], [5.03, 4.64, 21.74], [-3.79, 6.45, 20.83], [-0.75, 2.77, 20.97], [-3.62, 3.44, 20.01], [0.68, 0.89, 19.4], [0.24, 4.52, 33.4], [-2.01, 7.11, 33.4], [2.84, 4.33, 33.67], [-4.61, 7.3, 33.67], [0.51, 7.02, 32.4], [2.26, 2.19, 31.98], [-6.62, 4.0, 31.04], [2.07, 5.22, 31.04], [-0.88, 5.81, 30.28], [3.65, 3.4, 29.87], [-5.74, 5.8, 28.51], [1.19, 3.42, 28.51], [-5.87, 3.14, 28.51], [1.33, 6.08, 28.51], [3.65, 3.4, 27.17], [-0.88, 5.82, 26.76], [2.08, 5.21, 25.95], [-6.63, 4.01, 25.95], [2.26, 2.19, 25.14], [0.5, 7.02, 24.74], [0.17, 4.61, 23.42], [-1.95, 7.05, 23.41], [2.81, 4.32, 23.39], [-4.61, 7.28, 23.37], [0.54, 7.07, 22.08], [2.26, 2.22, 21.52], [-6.73, 3.92, 20.77], [2.1, 5.24, 20.85], [-0.84, 5.66, 20.24], [3.92, 3.63, 19.44]], "relaxed_positions_A": [[-3.2, 5.25, 6.75], [-5.45, 3.99, 6.65], [-0.92, 6.54, 7.37], [0.44, 4.98, 8.89], [-6.92, 4.25, 9.01], [-3.4, 7.32, 8.67], [-0.88, 6.53, 10.08], [-5.14, 3.93, 11.01], [-3.31, 5.74, 11.02], [-2.02, 7.95, 11.87], [-3.34, 9.47, 13.18], [-1.54, 5.36, 13.18], [0.48, 7.11, 13.18], [-2.0, 7.97, 14.46], [-3.3, 5.75, 15.42], [-5.18, 3.99, 15.34], [-0.86, 6.47, 16.13], [0.57, 5.31, 17.55], [-7.18, 4.36, 17.23], [-3.19, 7.11, 18.03], [-0.24, 7.49, 18.41], [-8.08, 5.25, 6.75], [4.3, 3.99, 6.65], [-5.8, 6.54, 7.37], [-4.44, 4.98, 8.89], [2.84, 4.25, 9.01], [0.79, 2.49, 8.67], [-5.76, 6.53, 10.08], [-4.45, 8.76, 11.01], [0.88, 0.91, 11.02], [2.17, 3.12, 11.87], [0.85, 4.64, 13.18], [-6.42, 5.36, 13.18], [-4.39, 7.11, 13.18], [2.23, 3.1, 14.49], [0.92, 0.94, 15.32], [-4.4, 8.67, 15.35], [-5.68, 6.53, 16.43], [-4.33, 4.86, 17.56], [2.72, 4.22, 17.19], [0.97, 3.47, 19.0], [-5.79, 5.92, 19.07], [1.68, 5.25, 6.75], [-0.57, 3.99, 6.65], [-1.61, 1.71, 7.37], [-0.25, 0.16, 8.89], [-2.04, 4.25, 9.01], [-4.09, 2.49, 8.67], [-1.57, 1.7, 10.08], [-0.27, 3.93, 11.01], [1.56, 5.74, 11.02], [-2.71, 3.12, 11.87], [-4.03, 4.64, 13.18], [3.33, 5.36, 13.18], [-0.21, 2.29, 13.18], [-2.65, 3.17, 14.53], [1.6, 5.7, 15.25], [-0.19, 3.88, 15.52], [-1.42, 1.6, 16.2], [5.11, 4.68, 17.54], [-1.74, 4.31, 17.85], [-3.65, 2.6, 17.14], [-1.83, 1.44, 18.8], [-2.59, 2.12, 33.46], [-4.84, 4.71, 33.46], [0.01, 1.93, 33.73], [-7.44, 4.9, 33.73], [-2.32, 4.62, 32.46], [4.99, 4.62, 32.04], [-3.88, 6.43, 31.1], [-0.76, 2.82, 31.1], [-3.71, 3.42, 30.34], [0.82, 1.01, 29.93], [-3.0, 8.23, 28.57], [-1.64, 1.02, 28.57], [-3.14, 5.57, 28.57], [-1.5, 3.68, 28.57], [0.82, 1.01, 27.23], [-3.71, 3.42, 26.82], [-0.75, 2.81, 26.01], [-3.89, 6.44, 26.01], [5.0, 4.62, 25.2], [-2.32, 4.63, 24.79], [-2.64, 2.17, 23.48], [-4.79, 4.65, 23.47], [0.03, 1.96, 23.48], [-7.42, 4.9, 23.41], [-2.38, 4.6, 22.19], [4.98, 4.66, 21.78], [-3.78, 6.5, 20.87], [-0.82, 2.78, 21.01], [-3.67, 3.5, 20.02], [0.66, 0.94, 19.47], [0.19, 4.53, 33.46], [-2.05, 7.13, 33.46], [2.8, 4.35, 33.73], [-4.66, 7.31, 33.73], [0.46, 7.03, 32.46], [2.21, 2.21, 32.04], [-6.67, 4.01, 31.1], [2.02, 5.24, 31.1], [-0.93, 5.83, 30.34], [3.6, 3.42, 29.93], [-5.79, 5.81, 28.57], [1.15, 3.44, 28.57], [-5.92, 3.15, 28.57], [1.28, 6.1, 28.57], [3.61, 3.42, 27.23], [-0.93, 5.83, 26.82], [2.03, 5.23, 26.01], [-6.67, 4.02, 26.01], [2.21, 2.21, 25.2], [0.46, 7.04, 24.78], [0.13, 4.62, 23.46], [-1.99, 7.07, 23.44], [2.77, 4.34, 23.44], [-4.66, 7.29, 23.43], [0.49, 7.07, 22.11], [2.22, 2.22, 21.55], [-6.86, 3.84, 20.79], [2.08, 5.28, 20.89], [-0.87, 5.64, 20.25], [3.83, 3.61, 19.51]], "largest_force_eV_per_A": 0.056}, "notes_on_the_results": {"warnings": ["The joined cell has rearranged, moving an atom of Al in FeAl₆ by 1.8 Å, and another search could end elsewhere.", "The crystals have begun to react or mix, and the values include that. These atoms have lost at least half of their shortest bonds to their own crystal, and are bonded to the other: 1 Al of FeAl₆ (from Al to Ge)."]}, "run_times": ["structure search with the learned potential PET-MAD and D3 (123 atoms): 554 s on 16 vCPUs (AMD EPYC).", "r²SCAN+rVV10 relaxation of a slab in our DFT code, 7 runs (60 to 123 atoms): 38 to 238 s each on 16 vCPUs (AMD EPYC, Intel Xeon).", "r²SCAN+rVV10 single point of a slab in our DFT code, 7 runs (60 to 123 atoms): 33 to 679 s each on 16 vCPUs (AMD EPYC, Intel Xeon)."]}